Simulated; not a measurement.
{"formula": "NaMnCl3", "space_group": "R-3", "property": "Bader charges", "method": {"name": "r²SCAN+U (U = 1.7 eV on Mn), with Bader's analysis of the density", "program": "our DFT code", "known_error": "In our tests on over 100 crystals, our DFT code's and VASP's mean charges of an element differed by 0.01 e in the median, and by about 0.3 e at most, in perchlorates, where our DFT code's match a calculation with all the electrons."}, "notes": ["A Bader charge is not an oxidation state: in a salt it's usually smaller, and in an alloy it also counts how the atoms share the space.", "Our own script averages the atoms' charges, and gives any maximum of the density on a bond between two like atoms of a non-metal or metalloid to those atoms.", "The remaining notes are on the crystal's structure and ground state.", "In our tests on five chlorides and bromides, the gap in r²SCAN with a U was up to 1.5 eV too narrow.", "r²SCAN+U can choose the wrong magnetic order, or give one to a crystal that really has none."], "caution": "The crystal's structure or ground state is in some doubt; see the notes after the results.", "structure": {"cell": {"a": 6.601, "c": 18.607}, "sites": [["Na", "6c", 0, 0, 0.1471], ["Mn", "6c", 0, 0, 0.3405], ["Cl", "18f", 0.0111, 0.3707, 0.9222]], "relaxed_in": "r²SCAN+U (U = 1.7 eV on Mn)", "starting_structure": "a measured one from the Crystallography Open Database"}, "values": {"mean_charges_e": {"Na": 0.89, "Mn": 1.47, "Cl": -0.78}, "mean_basin_volumes_Å3": {"Na": 9.4, "Mn": 11.5, "Cl": 31.8}}, "ground_state": {"method": "r²SCAN+U", "program": "our DFT code", "energy_above_hull_meV_per_atom": 5, "magnetic_order": "antiferromagnetic", "kind_of_order_is_decided_in_this_method": false}, "notes_on_the_results": {"notes": ["The remaining notes are on the crystal's structure and ground state.", "The magnetic order is undecided, since the lowest states are too close to rank with confidence."]}, "run_times": {"this_property": ["Our DFT code, r²SCAN+U single point with Bader charges (20 atoms, 98 k-points, spin-polarised): 19 s on 16 vCPUs (AMD EPYC)."]}}